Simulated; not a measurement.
{"formula": "Sr2Ir5B4", "space_group": "Fmmm", "property": "relaxed structure and formation energy", "method": {"name": "r²SCAN", "program": "our DFT code", "known_error": "On alloys and other crystals with few anions or none in our tests, it missed measured formation enthalpies by 0.05 eV per atom and volumes by 1.5% on average. Its competing phases and elements may have used any of our builds. Put on one zero, their energies agreed within 0.13 meV per atom in nine of ten, but about one magnetic run in fifty ended in another state."}, "notes": ["A learned potential took the relaxation's first steps, and DFT finished it. No distortion of lower symmetry was looked for, except any that an order of spins or orbitals brings, so the crystal may be unstable against one.", "The values with spin–orbit coupling rest on a further run, with no atom moved. All the others leave it out. In our tests on six compounds, our DFT code and VASP differed by 0.01 eV per atom on average in the coupling's effect on the formation energy.", "The hull is built from a list of measured and predicted phases of these elements, in the same method. Most of those were relaxed by a learned potential and then loosely by DFT, which in a few left the potential's cell as it was.", "In our tests the cohesive energies of 22 transition metals missed by 0.4 eV per atom on average, and a compound carries its elements' errors in proportion.", "The states at the Fermi level are averaged over about 0.1 eV.", "A label such as Ir1 counts that element's sites, in the structure's order.", "The formation energy is relative to fcc Sr (ferromagnetic in r²SCAN, unlike the real metal; the moments lower that metal by about 8 meV per Sr atom), fcc Ir and α-rhombohedral B.", "Our list of phases has no other structure of this formula, so none was compared."], "values": {"formation_energy_eV_per_atom": -0.649, "energy_above_hull_meV_per_atom": 13, "cohesive_energy_eV_per_atom": 6.46, "band_gap_eV": 0.0, "states_at_fermi_level_per_eV_per_atom": 0.37, "unenhanced_sommerfeld_coefficient_mJ_per_K2_per_mol_of_atoms": 0.88, "density_g_per_cm3": 12.34, "volume_Å3_per_atom": 14.43, "magnetic_order": "none", "formation_energy_with_spin_orbit_eV_per_atom": -0.63, "band_gap_with_spin_orbit_eV": 0.0, "states_at_fermi_level_with_spin_orbit_per_eV_per_atom": 0.38, "dimensions_of_bonding": 3, "is_polar": false, "nearest_neighbours_Å": {"Ir–B": 2.14, "Sr–B": 3.05}, "neighbours": {"Sr": "8 B (2 at 3.05, 4 at 3.23 and 2 at 3.42 Å), 10 Ir (4 at 3.13, 2 at 3.21 and 4 at 3.30 Å) and 3 Sr (1 at 3.22 and 2 at 3.70 Å)", "Ir1": "4 B at 2.20 Å, 4 Ir at 2.88 Å and 4 Sr at 3.21 Å", "Ir2": "4 B at 2.21 Å, 6 Ir (2 at 2.78, 2 at 2.83 and 2 at 2.88 Å) and 4 Sr at 3.30 Å", "Ir3": "4 B at 2.14 Å, 4 Ir (2 at 2.78 and 2 at 2.83 Å) and 4 Sr at 3.13 Å", "B": "5 Ir (2 at 2.14, 1 at 2.20 and 2 at 2.21 Å) and 3 Sr (1 at 3.05 and 2 at 3.23 Å)"}, "lowest_mixture_of_other_formulas": [{"formula": "SrIr2B2", "space_group": "Fddd", "share_of_atoms": 0.909, "formation_energy_eV_per_atom": -0.728, "structure_is_from": "the Materials Project"}, {"formula": "Ir", "share_of_atoms": 0.091}], "energy_above_that_mixture_meV_per_atom": 13}, "structure": {"cell": {"a": 5.563, "b": 10.104, "c": 11.3}, "sites": [["Sr", "8i", 0, 0, 0.3577], ["Ir", "4a", 0, 0, 0], ["Ir", "8e", 0.25, 0.25, 0], ["Ir", "8f", 0.25, 0.25, 0.25], ["B", "16m", 0, 0.1622, 0.1296]], "relaxed_in": "r²SCAN", "before_relaxation": {"source": "a calculated one, made by putting other elements into a structure from the Materials Project or the Crystallography Open Database and relaxing it with the learned potential PET-OMat", "space_group": "Fmmm", "cell": {"a": 5.612, "b": 10.195, "c": 11.354}, "sites": [["Sr", "8i", 0, 0, 0.3575], ["Ir", "4a", 0, 0, 0], ["Ir", "8e", 0.25, 0.25, 0], ["Ir", "8f", 0.25, 0.25, 0.25], ["B", "16m", 0, 0.1648, 0.1283]]}}, "notes_on_the_results": {"notes": ["The relaxed crystal is itself among the listed phases, one built by analogy with a form of Sr₂Rh₅B₄.", "No lower state came from starting with parallel spins."]}, "run_times": {"relaxation_and_ground_state": ["The learned potential PET-MAD, first guess at the structure, which DFT may not use (11 atoms): 10 s on 4 vCPUs (AMD EPYC).", "Our DFT code, r²SCAN single point, 4 runs (11 atoms): from 12 s (4×4×4 k-mesh, spin-polarised) to 31 s (240 k-points, spin-polarised, light settings) on 4 vCPUs, summing to 83 s.", "Our DFT code, r²SCAN single point (11 atoms, 640 k-points): 13 s on 16 vCPUs (AMD EPYC).", "Our DFT code, r²SCAN relaxation (11 atoms, 256 k-points, 6 steps): 12 s on 16 vCPUs (AMD EPYC).", "Our DFT code, r²SCAN single point with band energies (11 atoms, 7×7×7 k-mesh, bands at 258 k-points): 17 s on 4 vCPUs (Intel Xeon 6975P-C).", "Our DFT code, r²SCAN single point with density of states (11 atoms, 162 k-points, 1,296-point k-mesh for the density of states): 22 s on 4 vCPUs (Intel Xeon Platinum 8488C).", "Our DFT code, r²SCAN+SOC single point with density of states (11 atoms, 162 k-points, 1,296-point k-mesh for the density of states): 1.9 min on 4 vCPUs (Intel Xeon 6975P-C).", "Together these used 23 vCPU-minutes."]}}